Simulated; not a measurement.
{"formula": "MnSiO3", "space_group": "C2/c", "property": "quasiparticle band gap", "method": {"name": "G₀W₀ from r²SCAN, without phonons or spin–orbit coupling, but for the values that name the coupling", "program": "VASP 6.6.1", "known_error": "In our tests on 16 magnetic insulators of 3d metals, G₀W₀ from r²SCAN missed the measured gap, mostly an optical one, by 0.35 eV on average and by 1.1 at worst, and was usually too narrow."}, "notes": ["The d orbitals of Mn are filled as in the ground state, but neither r²SCAN nor G₀W₀ has a U.", "Excitations within a partly filled d shell can absorb light far below this gap.", "VASP gives the quasiparticle levels, in the ground state's magnetic order, and our own scripts extrapolate them in k-points and basis and interpolate them between k-points.", "Coordinates of k are in the reciprocal axes of the conventional cell.", "The remaining notes are on the crystal's structure and ground state.", "r²SCAN+U can choose the wrong magnetic order, or give one to a crystal that really has none."], "caution": "The crystal's structure or ground state is in some doubt; see the notes after the results.", "structure": {"cell": {"a": 9.917, "b": 9.253, "c": 5.362, "beta": 109.28}, "sites": [["Mn", "4e", 0, 0.1018, 0.25], ["Mn", "4e", 0, 0.742, 0.25], ["Si", "8f", 0.2022, 0.4142, 0.2308], ["O", "8f", 0.1245, 0.0892, 0.661], ["O", "8f", 0.1258, 0.2611, 0.1393], ["O", "8f", 0.1477, 0.4832, 0.4637]], "relaxed_in": "r²SCAN+U (U = 1.7 eV on Mn)", "starting_structure": "a calculated one from the Materials Project"}, "values": {"band_gap_eV": 4.93, "gap_type": "indirect", "valence_top_at": "zone-boundary point k = (1, 0, −0.5)", "conduction_bottom_at": "Γ", "least_direct_gap_eV": 5.05, "least_direct_gap_at": "Γ", "numerical_error_eV": 0.09, "band_gap_with_spin_orbit_eV": 4.93, "band_gap_in_r²SCAN_eV": 2.65, "quasiparticle_weight_at_valence_top": 0.77, "quasiparticle_weight_at_conduction_bottom": 0.84}, "ground_state": {"method": "r²SCAN+U", "program": "our DFT code", "energy_above_hull_meV_per_atom": 5, "band_gap_eV": 3.22, "magnetic_order": "antiferromagnetic"}, "notes_on_the_results": {"notes": ["By their charge within the atoms' spheres, the states at the top are 67% Mn d and 23% O p, and those at the bottom 18% O s. At the bottom, most of the charge lies between the spheres. At the k-points that were calculated, the lowest empty level with 35% or more of its charge in d orbitals lies 1.72 eV above the bottom. It has 78% in them, with most on Mn. In r²SCAN that margin is 0.59 eV. In these runs r²SCAN's own gap is 2.65 eV. The electrons' permittivity ε∞, in the RPA on r²SCAN's orbitals, is 3.0 on the finest mesh. The quasiparticles' weights Z are 0.77 at the top and 0.84 at the bottom.", "Convergence: meshes of 3 and 8 k-points, with the screening and the empty bands cut off at 100 eV, put the two edge states 4.71 eV apart. Extrapolating the mesh changes that by 0.00 eV, and extrapolating the basis by +0.21 eV. These steps are numerical, and only their sum is G₀W₀'s gap. The basis's effect was found on a coarse mesh, with cutoffs of up to 360 eV, and carried to these states by a fit on their orbitals. The gap's numerical error is about ±0.09 eV, mostly from the basis.", "With spin–orbit coupling and the spins along c, the gap is 4.93 eV and the lowest empty d level lies 1.71 eV above the bottom. The shifts are those of like states in self-consistent r²SCAN+U, at the edges' k-points and others near them in energy. That run has a U of 4 eV, starts from the collinear filling of the d orbitals, and tries no other.", "The remaining notes are on the crystal's structure and ground state.", "The crystal lies 5 meV per atom above another structure of this formula, a measured one (COD 1544673) in space group P-1."]}, "run_times": {"this_property": ["Our DFT code, r²SCAN+U single point with band energies (20 atoms, 168 k-points, bands at 1 k-point, spin-polarised): 19 s on 16 vCPUs (Intel Xeon)."]}}